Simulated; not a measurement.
{"formula": "BaGeWO6", "space_group": "P-31c", "property": "band gap under pressure", "method": {"name": "r²SCAN, from cells of slightly less and more volume with the shape and atoms relaxed, at 0 K", "program": "dft", "known_error": "In our tests of r²SCAN on nine mostly stiff crystals without moments, the gap's dE/d ln V was on average 1.0 eV from the measured one and its dE/dP 7 meV per GPa, though a soft crystal's error per GPa can be many times that."}, "notes": ["The slopes leave out spin–orbit coupling, which can change them.", "The remaining notes are on the crystal's structure and ground state.", "The gap in r²SCAN is typically 20 to 30% too narrow, by our tests."], "caution": "Some of these results are doubtful; see the notes after them.", "values": {"gap_slope_with_pressure_meV_per_GPa": 2.7, "gap_slope_with_log_volume_eV": -0.25, "least_direct_gap_slope_with_log_volume_eV": -0.25, "hydrostatic_bulk_modulus_GPa": 94.8}, "structure": {"cell": {"a": 5.139, "c": 11.452}, "sites": [["Ba", "2b", 0, 0, 0], ["Ge", "2c", "1/3", "2/3", 0.25], ["W", "2d", "2/3", "1/3", 0.25], ["O", "12i", 0.0031, 0.3982, 0.1556]], "relaxed_in": "r²SCAN", "starting_structure": "a calculated one from the Alexandria database"}, "ground_state": {"method": "r²SCAN", "program": "dft", "energy_above_hull_meV_per_atom": 82, "band_gap_eV": 2.79, "band_gap_with_spin_orbit_eV": 2.76, "magnetic_order": "none"}, "notes_on_the_results": {"notes": ["With 2% less and more volume (steps of 0.02 in ln V), and the shape and atoms relaxed, the pressure changes by +1.98 and −1.81 GPa, which is a bulk modulus of 94.8 GPa. Each 1% of volume changes a by 0.17% and c by 0.65%.", "The r²SCAN gap changes by +5 meV when squeezed and by −6 meV when stretched, so dE/d ln V is −0.25 eV and dE/dP is 2.7 meV per GPa.", "The gap stays direct, so the least direct gap has nearly the same slope.", "A slope of under 1 eV in the volume is within the method's error, so even its sign is unsure."]}, "run_times": {"this_property": ["r²SCAN relaxation in a fixed cell, 5 runs (18 atoms, 256 k-points): from 10 s (2 steps) to 19 s (4 steps) on 16 vCPUs, summing to 70 s.", "r²SCAN single point with band energies, 3 runs (18 atoms, 48 k-points): from 12 s (bands at 28 k-points) to 16 s (bands at 30 k-points) on 4 vCPUs (AMD EPYC), summing to 41 s.", "Together these used 21 vCPU-minutes."]}}